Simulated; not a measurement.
{"formula": "Zn2Ti3O8", "space_group": "P4_332", "property": "surface energy and band edges", "of": {"face": "(1 0 0)", "termination": "Zn, with TiO4 at 0.97 Å beneath it as cut"}, "method": {"name": "r²SCAN on a slab, with HSE06 for the band edges that are marked so", "program": "dft", "known_error": "In our tests on ten faces, ionisation energies were on average 0.4 eV off in HSE06 and 0.8 in r²SCAN, and up to 1.1 and 1.7 too low (MgO), and seven faces' affinities 0.3 and 0.4 eV off on average, and up to 0.9 and 1.2; the surface energy is untested."}, "notes": ["The band edges are the crystal's own, and leave out the face's states in the gap.", "The cut isn't flat, but goes round some atoms.", "The cut breaks 8.6 Ti–O (1.86 to 2.06 Å) and 5.7 Zn–O (1.95 to 1.96 Å) bonds per nm², for the two new faces together.", "The slab is bare and stoichiometric. A learned potential (PET-OMat) chose its cut and starting positions, from which r²SCAN relaxed it, with its middle held. A reconstruction may have been missed.", "The remaining notes are on the crystal's structure and ground state.", "In a wide-gap oxide of Ti, V, Nb, Ta, Mo or W, the gap in r²SCAN is typically 0 to 15% below the measured edge of absorption, by our tests."], "caution": "The crystal's structure or ground state is in some doubt; see the notes after the results.", "structure": {"cell": {"a": 8.375}, "sites": [["Zn", "8c", 0.2565, 0.2565, 0.2565], ["Ti", "12d", 0.125, 0.3628, 0.8872], ["O", "8c", 0.3916, 0.3916, 0.3916], ["O", "24e", 0.1071, 0.1397, 0.3911]], "relaxed_in": "r²SCAN", "starting_structure": "a calculated one from the Open Quantum Materials Database", "slab": {"atoms": 156, "thickness_A": 25.1, "surface_cell": {"a": 8.38, "b": 8.38, "gamma": 90.0}}}, "values": {"surface_energy_J_per_m2": 1.03, "ionisation_energy_eV": 7.24, "electron_affinity_eV": 4.11, "ionisation_energy_hse06_eV": 8.01, "electron_affinity_hse06_eV": 3.59, "gap_at_face_eV": 2.89, "filled_surface_states_above_valence_top_eV": 0.24, "tensile_surface_stress_averaged_over_directions_N_per_m": 0.0, "outer_atoms_move_out_from_slab_middle_A": {"Zn": -0.69}}, "ground_state": {"method": "r²SCAN", "program": "dft", "energy_above_hull_meV_per_atom": 0, "magnetic_order": "none"}, "notes_on_the_results": {"notes": ["Relaxing forms new Zn–O bonds of 1.95 Å in place of severed ones.", "The remaining notes are on the crystal's structure and ground state.", "Learned potentials relaxed some other structures of this formula and put them higher, and DFT didn't calculate them, so one may still be lower."]}, "run_times": {"this_property": ["The learned potential PET-OMat, first guess at the structure, which DFT may not use (52 atoms): 14 s on 4 vCPUs (AMD EPYC).", "The learned potential PET-OMat, screening and relaxations of candidate slabs, 5 runs: from 10 s (at most 128 atoms) to 8.6 min (at most 200 atoms, 3 faces) on 16 vCPUs (AMD EPYC), summing to 20 min.", "r²SCAN relaxation in a fixed cell, 8 runs (cell with vacuum): from 77 s (104 atoms, 4 k-points, 8 steps) to 3.5 min (260 atoms, 2 k-points, 8 steps) on 16 vCPUs (AMD EPYC), summing to 16 min.", "r²SCAN single point, 12 runs (cell with vacuum): from 31 s (104 atoms, 4 k-points) to 5.5 min (260 atoms, 6 k-points) on 16 vCPUs, summing to 25 min.", "r²SCAN single point, 3 runs (52 atoms): from 16 s (3×3×3 k-mesh) to 73 s (42 k-points) on 4 vCPUs (AMD EPYC), summing to 2.0 min.", "r²SCAN single point with band energies, 4 runs (cell with vacuum): from 4.2 min (156 atoms, 6 k-points, bands at 14 k-points) to 11 min (260 atoms, 6 k-points, bands at 10 k-points) on 16 vCPUs (AMD EPYC), summing to 29 min.", "r²SCAN single point with band energies (52 atoms, 3×3×3 k-mesh, bands at 1 k-point): 15 s on 4 vCPUs (AMD EPYC).", "HSE06 single point with band energies (52 atoms, 3×3×3 k-mesh, bands at 1 k-point): 82 s on 32 vCPUs (AMD EPYC).", "HSE06 single point, 4 runs (cell with vacuum): from 28 min (104 atoms, 4 k-points) to 2.1 h (156 atoms, 2 k-points) on 32 vCPUs (AMD EPYC), summing to 4.7 h.", "Together these used 176 vCPU-hours.", "These runs were for 4 cuts of its faces together."]}}